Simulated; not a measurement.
{"formula": "Y6As2P3Se", "space_group": "C2/m", "property": "Bader charges", "method": {"name": "r²SCAN, with Bader's analysis of the density", "program": "our DFT code", "known_error": "In our tests on over 100 crystals, our DFT code's and VASP's mean charges of an element differed by 0.01 e in the median, and by about 0.3 e at most, in perchlorates, where our DFT code's match a calculation with all the electrons."}, "notes": ["A Bader charge is not an oxidation state: in a salt it's usually smaller, and in an alloy it also counts how the atoms share the space.", "Our own script averages the atoms' charges, and gives any maximum of the density on a bond between two like atoms of a non-metal or metalloid to those atoms.", "Electrons between the atoms, as in an electride, count as an atom's unless the density has a maximum there."], "values": {"mean_charges_e": {"Y": 1.83, "As": -1.85, "P": -1.94, "Se": -1.48}, "mean_basin_volumes_Å3": {"Y": 15.3, "As": 33.2, "P": 31.2, "Se": 31.8}}, "structure": {"cell": {"a": 17.704, "b": 4.055, "c": 8.127, "beta": 103.37}, "sites": [["Y", "4i", 0.1658, 0, 0.0865], ["Y", "4i", 0.1708, 0, 0.5814], ["Y", "4i", 0.4986, 0, 0.7614], ["As", "4i", 0.3343, 0, 0.1686], ["P", "2a", 0, 0, 0], ["P", "4i", 0.3347, 0, 0.6662], ["Se", "2c", 0, 0, 0.5]], "relaxed_in": "r²SCAN", "starting_structure": "a calculated one from the Alexandria database"}, "ground_state": {"method": "r²SCAN", "program": "our DFT code", "energy_above_hull_meV_per_atom": 4, "magnetic_order": "none"}, "run_times": {"this_property": ["Our DFT code, r²SCAN single point with Bader charges (12 atoms, 288 k-points): 22 s on 16 vCPUs (AMD EPYC)."]}}